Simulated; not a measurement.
{"formula": "Cs2TlPaBr8", "space_group": "P2/m", "property": "relaxed structure and formation energy", "method": {"name": "r²SCAN+rVV10", "program": "dft", "known_error": "On compounds of Pa to Cm in our tests, with or without rVV10, it missed over 50 measured formation enthalpies by 0.07 to 0.08 eV per atom and 147 volumes by 2.2% on average. Its competing phases and elements may have used any of our builds. Put on one zero, their energies agreed within 0.13 meV per atom in nine of ten, but about one magnetic run in fifty ended in another state."}, "notes": ["The values with spin–orbit coupling rest on a further run, with no atom moved. All the others leave it out. With Pa to Cm we haven't tested the coupling's effect on the formation energy against measurement, and it can differ much between functionals and between programs.", "The hull is built from a list of measured and predicted phases of these elements, in the same method. Most of those were relaxed by a learned potential and then loosely by DFT, which in a few left the potential's cell as it was.", "In our tests the cohesive energies of Th to Cm missed by up to 1 eV per atom.", "Without spin–orbit coupling, which lowers free atoms of Tl, Pb, Bi and Po, the cohesive energy is too high.", "A label such as Br1 counts that element's sites, in the structure's order.", "Our list of phases has no other structure of this formula, so none was compared.", "Few compounds of Pa have been made, so a missing competing phase is likelier than usual.", "Protactinium has no stable isotope, so this crystal is radioactive.", "Where empty 5f levels set the gap, that in r²SCAN+rVV10 can be far narrower than a hybrid functional's, and we haven't tested it against measurement.", "With spin–orbit coupling a gap in r²SCAN+rVV10 is usually too narrow, so it needn't be nearer the real one than the gap without."], "values": {"formation_energy_eV_per_atom": -1.565, "energy_above_hull_meV_per_atom": 131, "cohesive_energy_eV_per_atom": 3.45, "band_gap_eV": 0.77, "gap_is_direct": true, "least_direct_gap_eV": 0.77, "density_g_per_cm3": 4.28, "volume_Å3_per_atom": 43.3, "magnetic_order": "none", "formation_energy_with_spin_orbit_eV_per_atom": -1.557, "band_gap_with_spin_orbit_eV": 0.61, "least_direct_gap_with_spin_orbit_eV": 0.64, "dimensions_of_bonding": 3, "is_polar": false, "nearest_neighbours_Å": {"Pa–Br": 2.7, "Tl–Br": 3.12, "Cs–Br": 3.42}, "neighbours": {"Cs": "6 Br (2 at 3.42, 2 at 3.61 and 2 at 3.81 Å)", "Tl": "6 Br (2 at 3.12 and 4 at 3.41 Å)", "Pa": "6 Br (4 at 2.70 and 2 at 2.74 Å) [PaBr₆ octahedron]", "Br1": "1 Tl at 3.12 Å and 2 Cs at 3.42 Å", "Br2": "1 Pa at 2.74 Å and 2 Cs at 3.81 Å", "Br3": "1 Pa at 2.70 Å, 1 Tl at 3.41 Å and 1 Cs at 3.61 Å"}, "lowest_mixture_of_other_formulas": [{"formula": "CsPaBr6", "space_group": "C2/c", "share_of_atoms": 0.667, "formation_energy_eV_per_atom": -1.789, "structure_is_by_analogy": true}, {"formula": "CsBr", "space_group": "Pm-3m", "share_of_atoms": 0.167, "formation_energy_eV_per_atom": -2.06, "structure_is_from": "the Materials Project"}, {"formula": "TlBr", "space_group": "Pm-3m", "share_of_atoms": 0.167, "formation_energy_eV_per_atom": -0.954, "structure_is_from": "the Materials Project"}], "energy_above_that_mixture_meV_per_atom": 131}, "structure": {"cell": {"a": 6.182, "b": 9.6, "c": 8.79, "beta": 84.83}, "sites": [["Cs", "2i", 0, 0.2458, 0], ["Tl", "1g", 0.5, 0, 0.5], ["Pa", "1h", 0.5, 0.5, 0.5], ["Br", "2m", 0.2189, 0, 0.2227], ["Br", "2n", 0.3165, 0.5, 0.2282], ["Br", "4o", 0.2287, 0.297, 0.6116]], "relaxed_in": "r²SCAN+rVV10", "before_relaxation": {"source": "a calculated one from the Alexandria database", "space_group": "P2/m", "cell": {"a": 7.087, "b": 10.474, "c": 8.371, "beta": 91.06}, "sites": [["Cs", "2i", 0, 0.2389, 0], ["Tl", "1g", 0.5, 0, 0.5], ["Pa", "1h", 0.5, 0.5, 0.5], ["Br", "2m", 0.2245, 0, 0.2068], ["Br", "2n", 0.3115, 0.5, 0.2118], ["Br", "4o", 0.2668, 0.3148, 0.6087]]}}, "notes_on_the_results": {"notes": ["DFT reaches this structure both by itself and after a learned potential has taken the relaxation's first steps. No distortion of lower symmetry was looked for, except any that an order of spins or orbitals brings, so the crystal may be unstable against one.", "Through its 6 Br, Tl shares edges with 2 Pa. Through its 6 Br, Pa shares edges with 2 Tl. That count leaves out Cs.", "The formation energy is relative to bcc Cs, hcp Tl, tetragonal Pa and solid Br₂.", "No moments survive from a start with parallel spins.", "The band gap is direct, at the zone-boundary point k = (0.5, 0.5, 0). The conduction bands are as low at the zone-boundary point k = (0.5, 0, 0), to within 0.01 eV. Here k is in the reciprocal axes of the conventional cell.", "Spin–orbit coupling changes the gap by at most a third, and on average narrows the direct gaps by under a third of the least one, so the bands are taken not to be inverted by it."]}, "run_times": {"relaxation_and_ground_state": ["The learned potential PET-MAD, first guess at the structure, which DFT may not use (12 atoms): 12 s on 4 vCPUs (Intel Xeon).", "r²SCAN+rVV10 single point, 3 runs (12 atoms): from 19 s (16 k-points, spin-polarised) to 37 s (24 k-points, spin-polarised) on 4 vCPUs (Intel Xeon), summing to 76 s.", "r²SCAN+rVV10 single point, 2 runs (12 atoms, 96 k-points): 11 to 41 s each on 16 vCPUs (Intel Xeon).", "r²SCAN+rVV10 relaxation, 5 runs (12 atoms): from 8 s (20 k-points, 2 steps) to 38 s (36 k-points, 10 steps) on 16 vCPUs (Intel Xeon), summing to 86 s.", "r²SCAN+rVV10 single point with band energies, 2 runs (12 atoms, 54 k-points): 14 s (bands at 109 k-points) and 17 s (bands at 47 k-points) on 16 vCPUs (Intel Xeon).", "r²SCAN+rVV10+SOC single point with band energies, 2 runs (12 atoms, 24 k-points): 21 s (bands at 12 k-points) and 21 s (with a search for the band edges over many further k-points) on 16 vCPUs (Intel Xeon).", "Together these used 62 vCPU-minutes."]}}